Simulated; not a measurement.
{"formula": "Zr2RhIrBi2", "space_group": "Pm", "property": "refractive index and optical absorption", "method": {"name": "r²SCAN by independent particles, moved to HSE06's gap, without excitons, local fields, phonons or spin–orbit coupling", "program": "dft", "known_error": "In our tests on 54 crystals with direct gaps over 1.2 eV, it missed the refractive index measured below the gap by 3% on average, while Abbe numbers were about a quarter too high, and absorption near the edge was often only half the measured."}, "notes": ["The onsets share the error of HSE06's gap. In our tests on 13 compounds of Ru, Rh or Os without moments, to which it gave under 2.3 eV, HSE06's gap was always wider than the measured one, by 0.35 eV on average."], "caution": "Some of these results are doubtful; see the notes after them.", "values": {"refractive_index_at_long_wavelengths": 4.04, "electronic_permittivity": 16.4, "refractive_index_at_589_nm": 4.93, "refractive_index_at_589_nm_by_polarisation": {"nearly perpendicular to the ab plane": 4.91, "at 5° from a": 4.94, "along b": 4.94}, "birefringence_at_long_wavelengths": 0.003, "birefringence_at_589_nm": 0.031, "abbe_number": null, "onset_of_direct_absorption_at_1_per_μm_eV": 1.31, "onset_above_band_gap_eV": 0.04, "onset_of_direct_absorption_at_10_per_μm_eV": 2.05, "direct_absorption_at_589_nm_per_μm": 11, "efficiency_of_an_ideal_solar_cell_0.5_μm_thick_by_direct_absorption_percent": 31.4}, "structure": {"cell": {"a": 7.871, "b": 4.544, "c": 15.067, "beta": 100.01}, "sites": [["Zr", "1a", 0, 0, 0], ["Zr", "1a", 0.249, 0, 0.749], ["Zr", "1a", 0.4984, 0, 0.4986], ["Zr", "1a", 0.7494, 0, 0.2493], ["Zr", "1b", 0.002, 0.5, 0.5001], ["Zr", "1b", 0.2513, 0.5, 0.2501], ["Zr", "1b", 0.5012, 0.5, 0.0001], ["Zr", "1b", 0.7519, 0.5, 0.7498], ["Rh", "1a", 0.0628, 0, 0.1879], ["Rh", "1a", 0.5632, 0, 0.6868], ["Rh", "1a", 0.8128, 0, 0.4366], ["Rh", "1b", 0.5635, 0.5, 0.1878], ["Ir", "1a", 0.3128, 0, 0.9371], ["Ir", "1b", 0.0625, 0.5, 0.687], ["Ir", "1b", 0.3124, 0.5, 0.4367], ["Ir", "1b", 0.8131, 0.5, 0.9369], ["Bi", "1a", 0.122, 0, 0.3737], ["Bi", "1a", 0.3755, 0, 0.1261], ["Bi", "1a", 0.6245, 0, 0.8732], ["Bi", "1a", 0.8719, 0, 0.623], ["Bi", "1b", 0.1261, 0.5, 0.8749], ["Bi", "1b", 0.3787, 0.5, 0.6255], ["Bi", "1b", 0.6282, 0.5, 0.3745], ["Bi", "1b", 0.8763, 0.5, 0.1261]], "relaxed_in": "r²SCAN", "starting_structure": "a calculated one from the Open Quantum Materials Database"}, "ground_state": {"method": "r²SCAN", "program": "dft", "energy_above_hull_meV_per_atom": 0, "magnetic_order": "none"}, "notes_on_the_results": {"notes": ["Every transition is moved up by 0.30 eV, which makes the least direct gap 1.27 eV, as in HSE06. That is also its band gap.", "The transition across r²SCAN's least direct gap, at Γ, is allowed: its Kane energy 2|p|²/m is 4.27 eV, as a mean over polarisations. That is summed over the 3 transitions within about 0.03 eV of the lowest.", "The polarisations' onsets lie close together: their spread, from where one reaches 1 per μm to where all do, is 0.01 eV.", "Up to 8 eV, the mean ε₂, smoothed by 0.1 eV, has peaks of 31 at 2.9 eV, 31 at 3.3 eV and 19 at 4.5 eV.", "Light of 589 nm lies above the direct gap, so the index there is the real part of a complex one, which we haven't tested and which can change fast with the wavelength. The mean index rises by 0.8863 from 656 to 486 nm, for an Abbe number of 4.4, which doesn't count, since the crystal absorbs at or near those wavelengths.", "Sunlight (AM1.5G) offers 36.7 mA/cm² above the band gap of 1.27 eV, of which a film 500 nm thick on a mirror, with no reflection at its front, absorbs 35.0. With only the radiative loss of a perfect absorber with that gap, a film's efficiency would be 31.4%.", "Spin–orbit coupling, which is left out, narrows the least direct gap by 0.09 eV, and may move the onsets by as much.", "The remaining notes are on the crystal's structure and ground state.", "The ground state's band edges weren't searched for again with spin–orbit coupling, so its gap with that may be too wide.", "Spin–orbit coupling narrows the gap in r²SCAN little, if at all. In our tests on such compounds of Pb, Bi or Po, that gap was typically 20 to 30% narrower than HSE06's, which may itself be too wide."]}, "run_times": {"this_property": ["HSE06 single point with band energies (24 atoms, 32 k-points, bands at 4 k-points): 67 s on 32 vCPUs (AMD EPYC).", "r²SCAN single point with independent-particle optics (24 atoms, 70 k-points, 356 bands, k·p interpolation between the k-points): 3.4 min on 16 vCPUs (AMD EPYC).", "r²SCAN single point with independent-particle optics (24 atoms, 70 k-points, 1 k-point for the optics, 115 empty bands): 87 s on 16 vCPUs (AMD EPYC).", "Together these used 1.9 vCPU-hours."]}}